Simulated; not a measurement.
{"formula": "Sr2SiS8O28", "space_group": "P2_1/c", "property": "effective masses", "method": {"name": "r²SCAN without spin–orbit coupling or phonons, as the bare bands' conductivity masses, averaged over each edge's carriers at 300 K", "program": "The DFT code and BoltzTraP2 26.3.1", "known_error": "We have no test on bands as narrow as its holes', whose masses depend strongly on the functional, and whose real carriers often hop as small polarons, while in our tests the electrons' masses of 12 semiconductors were 8% off HSE06's."}, "notes": ["A carrier's mass is the harmonic mean over directions.", "The distance to the next band is the least at one k-point, among the states within 0.1 eV of the edge.", "Values are capped at 50 mₑ. A heavier mass is only rough, and the interpolation's noise can make it far too light.", "The remaining notes are on the crystal's structure and ground state.", "The gap in r²SCAN is typically 20 to 30% too narrow, by our tests."], "structure": {"cell": {"a": 7.032, "b": 13.016, "c": 13.342, "beta": 114.25}, "sites": [["Sr", "4e", 0.3558, 0.1355, 0.6592], ["Si", "2a", 0, 0, 0], ["S", "4e", 0.1266, 0.716, 0.5874], ["S", "4e", 0.1838, 0.5294, 0.8935], ["S", "4e", 0.2612, 0.0829, 0.2257], ["S", "4e", 0.2735, 0.1469, 0.9403], ["O", "4e", 0.0374, 0.0461, 0.6586], ["O", "4e", 0.041, 0.7008, 0.013], ["O", "4e", 0.0409, 0.1866, 0.8607], ["O", "4e", 0.0808, 0.0221, 0.1424], ["O", "4e", 0.1348, 0.6192, 0.527], ["O", "4e", 0.2103, 0.0813, 0.3291], ["O", "4e", 0.2296, 0.058, 0.0008], ["O", "4e", 0.2452, 0.1892, 0.196], ["O", "4e", 0.2647, 0.0073, 0.5046], ["O", "4e", 0.308, 0.6049, 0.869], ["O", "4e", 0.3158, 0.7309, 0.682], ["O", "4e", 0.3577, 0.1133, 0.8657], ["O", "4e", 0.3791, 0.2271, 0.0156], ["O", "4e", 0.4553, 0.0323, 0.2482]], "relaxed_in": "r²SCAN", "starting_structure": "a calculated one from the Materials Project"}, "values": {"electron_mass_mₑ": 0.78, "electron_masses_by_direction_mₑ": {"at 18° from [10−1]": 0.76, "along b": 0.78, "at 19° from [101]": 0.81}, "electron_density_of_states_mass_mₑ": 0.76, "effective_density_of_conduction_states_at_300_K_per_cm3": 1.7e+19, "conduction_bottom_at": "Γ", "distance_to_the_next_conduction_band_eV": 0.35, "hole_mass_mₑ": 13, "hole_masses_by_direction_mₑ": {"along a": 4.3, "normal to the ab plane": "over 50", "along b": "over 50"}, "hole_density_of_states_mass_mₑ": 13, "effective_density_of_valence_states_at_300_K_per_cm3": 1.2e+21, "valence_top_at": "Γ", "distance_to_the_next_valence_band_eV": 0.0}, "ground_state": {"method": "r²SCAN", "program": "dft", "energy_above_hull_meV_per_atom": 0, "magnetic_order": "none"}, "notes_on_the_results": {"notes": ["Holes, whose edge lies at Γ: 4.33 mₑ along a, over 3100 normal to the ab plane and over 3100 along b, with a harmonic mean of 13.0. Their density-of-states mass, with all bands and valleys, is 12.8 mₑ. Two bands meet at the edge, to within 5 meV."]}, "run_times": {"this_property": ["r²SCAN single point with band energies, 7 runs (78 atoms, 12 k-points): from 17 s (bands at 1 k-point) to 4.1 min (bands at 320 k-points) on 16 vCPUs (AMD EPYC), summing to 15 min.", "BoltzTraP2, band interpolation and Boltzmann transport (78 atoms, 6 bands, 430 irreducible k-points): 8 s on 4 vCPUs (Intel Xeon).", "Together these used 3.9 vCPU-hours."]}}